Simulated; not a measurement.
{"formula": "Zn2SnGeAs4", "space_group": "I-4", "property": "lattice thermal conductivity", "of": {"temperature_K": 300}, "method": {"name": "the phonons' Boltzmann equation with three-phonon, four-phonon and isotope scattering, and wave-like tunnelling between branches, on forces from r²SCAN", "program": "The DFT code, phono3py 4.13 and FourPhonon 1.3, with our own scripts for the force constants", "known_error": "In our test of r²SCAN near 300 K on 44 crystals that are bonded in three dimensions, it lay typically 13% above single crystals' measured values and 50% above polycrystals', and one in ten was off by a factor of 2."}, "notes": ["Sn and Ge are ordered here on sites with like surroundings, over which a real sample may mix them at random. The conductivity is the ordered model's. Scattering by disorder is left out, so the disordered alloy's may be several times lower, above all where it mixes unlike masses.", "The conductivity is a mean over directions, for the perfect lattice as it is at 0 K, whether or not that survives to this temperature.", "The force constants were fitted to the forces in 178 randomly displaced supercells, with Born charges found by perturbation theory with r²SCAN.", "The strongest bonds set the cubic forces' share, which says little of a loosely held atom.", "The carriers' medians are weighted by the heat that each mode carries, and that of the free path needn't be the product of the other two. These medians follow whichever modes still carry the heat, so more scattering can raise them.", "Branches are counted from the lowest at each wavevector.", "The phonons' mesh has 1,210 wavevectors, and a listed mode's share of the heat is that of all its equivalent wavevectors together. The modes nearest Γ also stand for the longer waves that the mesh misses, so their shares, and those of the lowest frequencies, depend on the mesh.", "Tunnelling between branches is in the conductivity, and is left out of the shares of the heat and of the medians.", "The grains' walls are taken to scatter every phonon. The values by axis within one grain have the bulk crystal's tunnelling.", "An element's sites are numbered in the order in which the structure lists them.", "Wavevectors q are in the reciprocal axes of the conventional cell.", "The values leave out spin–orbit coupling."], "caution": "The crystal's structure or ground state is in some doubt; see the notes after the results.", "values": {"conductivity_W_per_m_K": 16, "conductivity_by_axis_W_per_m_K": {"a": 16, "b": 16, "c": 16}, "isotopically_pure_conductivity_W_per_m_K": 16, "conductivity_in_100_nm_grains_W_per_m_K": 6.2, "conductivity_by_axis_within_one_100_nm_grain_W_per_m_K": {"a": 6.4, "b": 6.4, "c": 6.0}, "frequency_below_which_heat_is_carried_in_100_nm_grains_cm-1": {"50%": 62, "90%": 134}, "percent_of_heat_by_the_lowest_three_branches_in_100_nm_grains": 55, "lattice_thermal_diffusivity_mm2_per_s": 9.6, "isochoric_heat_capacity_MJ_per_m3_K": 1.63, "heat_carriers": {"median_free_path_nm": 230, "median_speed_km_per_s": 2.4, "median_lifetime_ps": 80, "percent_of_heat_capacity_that_carries_half_the_heat": 0.85}, "frequency_below_which_heat_is_carried_cm-1": {"50%": 42, "90%": 101}, "percent_of_heat_by_frequency_cm-1": {"0 to 20": 12, "20 to 40": 35, "40 to 60": 27, "60 to 80": 9, "80 to 100": 7, "100 to 120": 5, "120 to 140": 2, "over 140": 4}, "percent_of_heat_by_branch": {"1": 31, "2": 25, "3": 23, "4": 2, "5": 1, "6": 3, "7 to 24": 15}, "modes_that_carry_the_most_heat": [{"branch": 3, "at": "q = (1/11, 0, 0)", "equivalent_wavevectors": 4, "frequency_cm-1": 23, "speed_km_per_s": 4.3, "lifetime_ps": 320, "percent_of_heat": 4.8}, {"branch": 3, "at": "q = (1/11, 0, 1/5)", "equivalent_wavevectors": 8, "frequency_cm-1": 37, "speed_km_per_s": 4.5, "lifetime_ps": 130, "percent_of_heat": 4.1}, {"branch": 1, "at": "q = (1/11, 0, 1/5)", "equivalent_wavevectors": 8, "frequency_cm-1": 17, "speed_km_per_s": 2.1, "lifetime_ps": 460, "percent_of_heat": 3.2}, {"branch": 3, "at": "q = (0, 0, 1/5)", "equivalent_wavevectors": 2, "frequency_cm-1": 25, "speed_km_per_s": 4.3, "lifetime_ps": 310, "percent_of_heat": 2.7}, {"branch": 2, "at": "q = (1/11, 0, 0)", "equivalent_wavevectors": 4, "frequency_cm-1": 16, "speed_km_per_s": 2.9, "lifetime_ps": 330, "percent_of_heat": 2.2}, {"branch": 1, "at": "q = (1/11, 0, 0)", "equivalent_wavevectors": 4, "frequency_cm-1": 15, "speed_km_per_s": 2.8, "lifetime_ps": 340, "percent_of_heat": 2.2}, {"branch": 2, "at": "q = (1/11, 0, 1/5)", "equivalent_wavevectors": 8, "frequency_cm-1": 24, "speed_km_per_s": 2.9, "lifetime_ps": 150, "percent_of_heat": 1.9}, {"branch": 3, "at": "q = (1/11, 1/11, 1/5)", "equivalent_wavevectors": 8, "frequency_cm-1": 46, "speed_km_per_s": 4.8, "lifetime_ps": 61, "percent_of_heat": 1.8}], "heat_capacity_weighted_anharmonic_linewidth_percent_of_frequency": 0.86, "cubic_forces_at_classical_thermal_displacements_percent_of_harmonic": 17, "four_phonon_percent_of_heat_carrying_phonons_scattering": 8, "tunnelling_percent_of_conductivity": 1}, "structure": {"cell": {"a": 5.768, "c": 11.494}, "sites": [["Zn", "2a", 0, 0, 0], ["Zn", "2c", 0, 0.5, 0.25], ["Sn", "2b", 0, 0, 0.5], ["Ge", "2d", 0, 0.5, 0.75], ["As", "8g", 0.236, 0.2392, 0.8698]], "relaxed_in": "r²SCAN", "starting_structure": "a calculated one from the Open Quantum Materials Database"}, "ground_state": {"method": "r²SCAN", "program": "dft", "energy_above_hull_meV_per_atom": 6, "magnetic_order": "none"}, "notes_on_the_results": {"notes": ["The conductivity would be 10% higher without four-phonon scattering, and 1% lower in the relaxation-time approximation.", "Our own correction for the longest sound waves, which phono3py's mesh samples poorly, gives 13% of the conductivity.", "By the fitted force constants, the lowest optical mode at Γ is 70 cm⁻¹, moving the atoms mostly perpendicular to c, with 40% of its kinetic energy on As, 37% on Zn (24% on Zn2 and 13% on Zn1) and 17% on Sn; and the lowest mode of the waves that double the cell, at q = (1/2, 1/2, 0), is 52 cm⁻¹, moving the atoms mostly perpendicular to c, with 41% of its kinetic energy on As, 33% on Sn and 25% on Zn (22% on Zn1).", "A separate calculation of its harmonic spectrum, by frozen waves, found no imaginary mode at its own wavevectors.", "The remaining notes are on the crystal's structure and ground state.", "In r²SCAN, a gap as narrow as this crystal's is often half the real one, or less."]}, "run_times": {"this_property": ["Drawing of randomly displaced supercells: 1 s on 4 vCPUs (AMD EPYC).", "r²SCAN single point, 182 runs: from 14 s (32 atoms, 24 k-points) to 60 s (40 atoms, 60 k-points) on 16 vCPUs, summing to 78 min.", "r²SCAN DFPT permittivity and Born charges with their ground state (8 atoms, 200 k-points, further k-points of its own for the field's response): 2.0 min on 16 vCPUs (AMD EPYC).", "phono3py and FourPhonon, phonon Boltzmann transport with three-phonon scattering and randomly sampled four-phonon processes, after a fit of force constants to given forces (8 atoms, 1,210 three-phonon q-points): 2.9 min on 16 vCPUs (Intel Xeon).", "Together these used 22 vCPU-hours."]}}